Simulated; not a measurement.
{"material": "amorphous SiO₂/largely crystalline HfO₂ with an oxide layer of 50% Sr and 50% Zr, at 10.9×10¹⁴ cations/cm²", "family": "thinner and thicker dipole layers between amorphous silica and largely crystalline hafnia", "design": {"dopant": "Zr", "codopant": "Sr", "share": 50, "cations": 12}, "added_cations_1e14_per_cm2": {"Sr": 5.44, "Zr": 5.44}, "method": "Learned potentials made this structure. NEP89 quenched the two films, and PET-MAD relaxed them, and then, with every mass set to 25 u, melted the middle of the stack at 5000 K, held it at 3200 K for 4.5 ps, cooled it to 1400 K in 9 ps and then to 100 K, and relaxed it. r²SCAN at 500 eV (PAW, Γ point, dipole correction) then relaxed it for up to 12 steps, towards 0.12 eV/Å. Atoms tagged 0 stayed where the potentials put them, and those tagged 2 moved as one body. The undoped stacks' and crystalline oxides' values were calculated beforehand in the DFT code, with the same PAW files. A threshold shift is the vacuum step of a blank, which is the same stack with a layer of HfO₂, less this stack's. The blank's layer has as many cations as this one. What HSE06 adds to the blank is taken from a blank with eight. No cell was tested for whether bonds still join the silica to the hafnia.", "check_against_measurements": "At this dose the method failed its check. With La, Al and Y, mean shifts from the blank were 0.37 V off, where predicting no shift gives 0.29, though the three came out in the measured order. From the stack with no layer, which wasn't the check's zero, they were 0.20 V off. The measured values were interpolated or scaled from other doses, and the other elements and quantities are unchecked at this one. Measured with Sr alone, in other stacks: the most negative of five caps of unknown dose (Kirsch et al., Applied Physics Letters, 2008), whose shifts were 0.25 to 0.6 V in size (Sivasubramani et al., VLSI Symposium 2007). No measured shift was compared for Zr.", "limits": "There is no silicon channel, gate metal or fixed charge, and the layer was put at the interface by hand. The potentials have no explicit long-range electrostatics. PET-MAD's energies favour large dipoles more than r²SCAN's do, so it probably exaggerates differences between layers. The slab's free faces can set its gap. The melt's height is fixed by an assumed volume for each oxide, which the added thickness mostly repeats.", "note": "This is one small glass. Its step scatters from glass to glass by 0.6 to 1.2 V, depending on the layer, so only the mean of many is a prediction. A state's shares are as the DFT code divides it among the atoms, and another division would give other shares.", "zero_of_the_shifts": "The blank only adds HfO₂ to HfO₂, which should shift nothing, yet its vacuum step lies 0.41 ± 0.05 V from that of the stack with no layer, for an unknown cause. So the zero of these shifts is unsure by about that much, and those from the blank were mostly more negative than the measured ones.", "threshold_shift_of_all_cells_V": {"mean": -0.906, "standard_error": 0.074, "cells": 127, "mean_from_the_stack_with_no_layer": -0.501}, "r2SCAN": {"vacuum_step_hafnia_less_silica_eV": -0.795, "slab_gap_eV": 3.793, "highest_filled_state_shares": {"Si": 0.03, "O": 0.94, "Hf": 0.0, "Zr": 0.0, "Sr": 0.02}, "lowest_empty_state_shares": {"Si": 0.03, "O": 0.42, "Hf": 0.04, "Zr": 0.48, "Sr": 0.03}, "threshold_shift_V": -1.432, "largest_force_left_eV_per_angstrom": 1.042, "dopants": {"Sr": {"effective_coordination_number": 5.53, "oxygen_bond_angstrom": 2.532, "share_of_its_oxygens_on_Si": 0.48, "share_of_its_oxygens_on_Hf": 0.45}, "Zr": {"effective_coordination_number": 5.01, "oxygen_bond_angstrom": 2.052, "share_of_its_oxygens_on_Si": 0.43, "share_of_its_oxygens_on_Hf": 0.35}}, "Si_O_Si_bridges": 40, "oxygens_on_one_Si": 16, "O_O_bonds": 0}, "structure_from_the_learned_potentials": {"cell_angstrom": [10.5, 10.5, 31.0], "elements": "Si O O O O O O Si O Si O O Si O Si Si O O O O O O O Si O Si Si Si O Si O O Si O Si O O O Si Si O O O O O O Si Si O O O O O O Si Si O O O O O Si Si O O O O Si O Si O Si O Hf Hf O Hf Hf Hf O O Hf Hf O O Hf Hf O Hf O O O O O O O Hf O Hf Hf O O O Hf O O O O O O Hf O O Hf O O O Hf O O O Hf O O O Hf O Hf O O O O O O O Hf Hf O Hf Hf O O O O Zr O O Zr Sr Zr Zr O O O Sr Sr Zr O O O Sr O O O Sr O O O O O O Sr Zr O", "tags": "000101010101000101100110101010011100000101101001111000110010110010111110122221212221221211212122211112212211221111111222222112211121212112212111111111111111111111111111111111", "positions_angstrom": [[4.192, 7.309, 6.535], [10.113, 2.678, 7.211], [5.676, 0.878, 5.413], [2.513, 2.57, 13.488], [7.445, 2.252, 6.919], [4.067, 4.771, 12.404], [2.158, 2.069, 6.69], [5.236, 8.009, 12.338], [2.629, 6.923, 6.308], [1.111, 2.318, 12.757], [1.363, 6.406, 8.636], [2.253, 5.625, 10.915], [7.486, 5.762, 8.87], [6.693, 7.176, 8.756], [5.198, 10.013, 6.232], [8.348, 9.448, 10.652], [8.448, 8.192, 6.669], [7.946, 5.429, 10.424], [6.068, 9.247, 12.989], [10.499, 6.681, 6.268], [5.989, 3.708, 5.545], [3.646, 3.316, 10.383], [2.13, 8.251, 10.516], [3.377, 1.341, 7.485], [1.189, 8.853, 12.771], [1.363, 6.176, 7.008], [10.451, 9.893, 12.918], [5.959, 2.256, 6.295], [8.152, 7.937, 11.226], [1.162, 3.162, 7.371], [6.44, 9.789, 7.253], [0.034, 6.685, 15.087], [1.392, 6.827, 10.175], [9.685, 9.986, 11.469], [8.837, 1.728, 7.516], [5.156, 6.067, 6.176], [8.263, 9.516, 9.072], [6.666, 4.734, 7.915], [5.213, 7.354, 9.373], [8.864, 6.47, 11.384], [4.788, 8.552, 5.629], [7.404, 9.7, 18.068], [4.714, 5.845, 9.96], [4.737, 2.256, 7.395], [7.247, 0.057, 11.103], [1.644, 3.34, 8.927], [6.424, 5.077, 6.321], [6.648, 0.246, 12.604], [9.758, 9.15, 14.218], [1.275, 1.598, 17.89], [0.176, 3.609, 12.942], [8.926, 6.031, 8.186], [8.643, 1.626, 9.123], [3.774, 10.405, 6.901], [2.639, 2.212, 17.323], [0.08, 8.288, 15.437], [4.245, 7.67, 8.133], [7.83, 5.786, 5.821], [5.278, 8.262, 10.701], [1.404, 4.589, 6.685], [10.414, 6.682, 10.842], [2.59, 9.042, 11.942], [8.938, 6.659, 6.676], [8.978, 0.225, 6.904], [0.365, 0.927, 13.257], [2.813, 1.052, 8.983], [8.949, 5.922, 12.878], [2.403, 2.345, 9.932], [1.352, 2.039, 11.135], [3.73, 4.881, 10.826], [9.826, 8.844, 16.736], [8.029, 9.513, 7.461], [7.707, 6.921, 21.508], [9.478, 1.509, 25.16], [4.23, 9.343, 24.059], [0.732, 7.904, 25.584], [5.979, 1.508, 25.161], [4.372, 3.109, 20.18], [9.478, 6.759, 25.159], [8.193, 5.988, 16.567], [2.48, 8.226, 23.767], [7.728, 9.346, 24.062], [2.48, 6.755, 25.156], [4.029, 1.537, 21.319], [0.726, 5.463, 25.526], [0.729, 4.092, 24.058], [9.457, 5.798, 21.407], [7.724, 5.465, 25.533], [2.399, 0.045, 21.461], [0.689, 9.553, 21.999], [7.73, 2.658, 25.586], [9.448, 9.655, 19.853], [5.98, 2.978, 23.771], [4.27, 9.587, 22.009], [7.73, 7.907, 25.587], [4.229, 7.904, 25.585], [7.728, 4.095, 24.06], [2.807, 4.349, 19.836], [7.706, 8.547, 19.94], [4.226, 8.17, 19.565], [8.841, 7.051, 19.173], [2.479, 2.976, 23.766], [4.227, 2.654, 25.585], [7.543, 5.613, 18.379], [7.724, 0.216, 25.535], [9.467, 0.256, 23.575], [5.056, 3.07, 14.822], [6.018, 4.41, 19.985], [0.732, 2.654, 25.584], [2.475, 0.251, 23.574], [2.384, 5.529, 21.453], [7.71, 4.366, 21.945], [4.102, 6.804, 21.093], [5.933, 0.401, 21.543], [1.66, 8.704, 15.61], [5.639, 4.918, 17.1], [6.183, 7.012, 19.352], [0.73, 9.342, 24.058], [9.478, 8.23, 23.771], [5.974, 0.255, 23.575], [0.726, 0.213, 25.528], [4.229, 4.093, 24.058], [2.476, 5.501, 23.573], [7.629, 9.573, 21.801], [4.294, 4.334, 21.941], [5.98, 6.756, 25.16], [5.973, 5.504, 23.573], [5.971, 5.812, 21.457], [9.227, 1.813, 19.756], [0.788, 6.632, 20.849], [4.23, 0.213, 25.53], [9.032, 4.64, 19.812], [5.98, 8.229, 23.771], [3.942, 2.064, 18.35], [9.467, 5.505, 23.574], [7.733, 3.018, 20.302], [9.607, 0.47, 21.375], [9.479, 2.98, 23.771], [2.479, 1.506, 25.158], [3.743, 5.379, 17.092], [4.229, 5.462, 25.529], [2.612, 9.307, 19.836], [0.954, 1.398, 21.105], [0.682, 4.381, 21.924], [5.131, 5.073, 14.034], [7.795, 0.586, 13.647], [8.871, 3.382, 15.656], [8.95, 5.198, 14.853], [0.566, 8.082, 18.922], [5.855, 0.419, 18.187], [4.106, 1.46, 13.872], [7.02, 4.717, 14.54], [2.514, 3.813, 17.027], [6.675, 1.272, 16.559], [8.867, 2.25, 11.234], [9.462, 0.678, 17.653], [6.904, 3.269, 16.181], [3.62, 7.948, 12.65], [4.447, 9.493, 17.676], [3.149, 0.006, 12.166], [0.628, 3.249, 19.583], [7.708, 1.592, 21.764], [3.006, 1.297, 15.993], [4.486, 10.103, 14.781], [1.672, 5.694, 13.394], [3.651, 5.864, 15.181], [6.105, 1.736, 19.789], [5.863, 6.718, 13.042], [3.292, 6.976, 18.189], [5.752, 9.597, 19.947], [5.551, 1.42, 12.53], [7.426, 9.431, 15.319], [3.222, 9.799, 16.143], [7.577, 3.51, 18.1]]}, "structure_after_r2SCAN": {"cell_angstrom": [10.5, 10.5, 31.0], "elements": "Si O O O O O O Si O Si O O Si O Si Si O O O O O O O Si O Si Si Si O Si O O Si O Si O O O Si Si O O O O O O Si Si O O O O O O Si Si O O O O O Si Si O O O O Si O Si O Si O Hf Hf O Hf Hf Hf O O Hf Hf O O Hf Hf O Hf O O O O O O O Hf O Hf Hf O O O Hf O O O O O O Hf O O Hf O O O Hf O O O Hf O O O Hf O Hf O O O O O O O Hf Hf O Hf Hf O O O O Zr O O Zr Sr Zr Zr O O O Sr Sr Zr O O O Sr O O O Sr O O O O O O Sr Zr O", "tags": "000101010101000101100110101010011100000101101001111000110010110010111110122221212221221211212122211112212211221111111222222112211121212112212111111111111111111111111111111111", "positions_angstrom": [[4.192, 7.309, 6.535], [10.113, 2.678, 7.211], [5.676, 0.878, 5.413], [2.236, 2.554, 13.134], [7.445, 2.252, 6.919], [4.167, 4.8, 12.405], [2.158, 2.069, 6.69], [5.312, 7.965, 12.341], [2.629, 6.923, 6.308], [0.787, 2.136, 12.561], [1.363, 6.406, 8.636], [2.238, 5.582, 10.937], [7.486, 5.762, 8.87], [6.693, 7.176, 8.756], [5.198, 10.013, 6.232], [8.513, 9.407, 10.633], [8.448, 8.192, 6.669], [7.933, 5.339, 10.38], [6.181, 9.17, 12.931], [10.499, 6.681, 6.268], [5.989, 3.708, 5.545], [3.537, 3.264, 10.493], [2.106, 8.209, 10.503], [3.377, 1.341, 7.485], [1.569, 9.126, 12.903], [1.363, 6.176, 7.008], [10.53, 9.683, 12.735], [5.959, 2.256, 6.295], [8.12, 7.884, 11.121], [1.162, 3.162, 7.371], [6.44, 9.789, 7.253], [-0.084, 6.118, 14.8], [1.386, 6.776, 10.188], [10.044, 9.58, 11.188], [8.837, 1.728, 7.516], [5.156, 6.067, 6.176], [8.263, 9.516, 9.072], [6.666, 4.734, 7.915], [5.213, 7.354, 9.373], [8.842, 6.438, 11.314], [4.788, 8.552, 5.629], [6.817, 8.889, 17.286], [4.686, 5.826, 9.945], [4.737, 2.256, 7.395], [7.693, 0.093, 11.411], [1.644, 3.34, 8.927], [6.424, 5.077, 6.321], [6.96, 0.117, 12.908], [9.784, 8.574, 13.693], [0.742, 1.278, 16.985], [-0.254, 3.361, 12.804], [8.926, 6.031, 8.186], [8.643, 1.626, 9.123], [3.774, 10.405, 6.901], [2.06, 2.031, 16.459], [-0.106, 7.731, 15.015], [4.245, 7.67, 8.133], [7.83, 5.786, 5.821], [5.379, 8.226, 10.702], [1.404, 4.589, 6.685], [10.398, 6.616, 10.828], [2.757, 9.089, 11.769], [8.938, 6.659, 6.676], [8.978, 0.225, 6.904], [0.13, 0.756, 13.154], [2.813, 1.052, 8.983], [8.756, 5.832, 12.752], [2.312, 2.293, 9.938], [1.118, 1.892, 10.965], [3.723, 4.861, 10.862], [9.424, 8.282, 16.165], [8.029, 9.513, 7.461], [7.142, 6.437, 20.868], [8.847, 1.014, 24.373], [3.599, 8.847, 23.272], [0.1, 7.408, 24.796], [5.348, 1.012, 24.373], [3.768, 2.645, 19.399], [8.847, 6.263, 24.372], [7.85, 5.63, 15.911], [1.849, 7.731, 22.979], [7.097, 8.85, 23.275], [1.848, 6.26, 24.369], [3.436, 1.037, 20.532], [0.095, 4.968, 24.738], [0.098, 3.597, 23.27], [8.879, 5.324, 20.616], [7.093, 4.97, 24.745], [1.751, -0.327, 20.704], [0.064, 9.123, 21.211], [7.099, 2.162, 24.799], [8.82, 9.166, 19.122], [5.348, 2.483, 22.984], [3.638, 9.028, 21.145], [7.099, 7.411, 24.8], [3.597, 7.408, 24.798], [7.096, 3.6, 23.273], [2.245, 3.984, 18.981], [7.157, 8.012, 19.319], [3.618, 7.859, 19.174], [8.341, 6.52, 18.595], [1.848, 2.48, 22.978], [3.596, 2.159, 24.798], [6.995, 5.194, 17.656], [7.093, -0.279, 24.748], [8.836, -0.239, 22.788], [4.723, 2.921, 14.586], [5.364, 3.938, 19.176], [0.1, 2.159, 24.797], [1.843, -0.244, 22.787], [1.798, 5.053, 20.681], [7.053, 3.862, 21.14], [3.513, 6.328, 20.514], [5.358, -0.017, 20.776], [1.38, 8.188, 15.447], [5.28, 4.967, 16.327], [5.625, 6.514, 18.788], [0.098, 8.847, 23.271], [8.847, 7.735, 22.984], [5.343, -0.24, 22.788], [0.095, -0.282, 24.74], [3.598, 3.598, 23.27], [1.844, 5.006, 22.786], [7.041, 9.109, 21.101], [3.646, 3.811, 21.161], [5.348, 6.26, 24.372], [5.342, 5.009, 22.786], [5.406, 5.324, 20.683], [8.576, 1.305, 18.859], [0.209, 6.206, 20.18], [3.598, -0.283, 24.743], [8.442, 4.127, 19.038], [5.349, 7.733, 22.984], [3.322, 1.949, 17.521], [8.836, 5.01, 22.787], [7.122, 2.529, 19.472], [8.983, 0.011, 20.575], [8.848, 2.484, 22.984], [1.848, 1.011, 24.37], [3.271, 5.02, 16.791], [3.598, 4.966, 24.742], [1.983, 8.975, 19.1], [0.308, 0.983, 20.293], [0.081, 3.892, 21.113], [5.125, 5.001, 14.156], [7.957, 0.114, 14.16], [8.74, 2.862, 15.363], [8.866, 4.628, 14.436], [0.078, 7.674, 18.282], [5.459, -0.208, 17.442], [3.94, 1.341, 13.453], [6.966, 4.07, 13.866], [1.872, 3.627, 16.139], [6.337, 0.772, 16.024], [8.137, 2.689, 11.033], [8.979, 0.331, 16.482], [6.696, 2.606, 15.45], [3.714, 7.991, 12.534], [3.804, 9.186, 17.075], [3.363, 0.083, 11.701], [0.004, 2.787, 18.748], [7.103, 1.127, 20.959], [2.538, 1.079, 15.196], [4.226, 10.02, 14.291], [1.695, 5.034, 13.405], [3.318, 5.715, 14.967], [5.486, 1.249, 18.991], [5.868, 6.755, 13.277], [2.738, 6.58, 17.814], [5.278, 9.134, 19.254], [5.969, 1.394, 12.79], [7.248, 7.982, 15.013], [2.785, 9.572, 15.467], [6.913, 3.142, 17.341]]}, "run_times": ["melt and quench of 2 cells with the learned potential PET-MAD, 64 runs (174 atoms): 2,868 to 5,263 s each on 4 vCPUs (AMD EPYC, Intel Xeon).", "r²SCAN relaxation, 127 runs (174 atoms): 126 to 1,047 s each on 16 vCPUs (AMD EPYC, Intel Xeon).", "HSE06 single point, 4 runs (174 atoms): 421 to 773 s each on 16 vCPUs (AMD EPYC)."]}